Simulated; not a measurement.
{"formula": "PdAuSe4", "space_group": "P2/m", "property": "relaxed structure and formation energy", "method": {"name": "r²SCAN", "program": "dft", "known_error": "On compounds other than oxides and halides in our tests, it missed measured formation enthalpies by 0.06 eV per atom and volumes by 1.6% on average. Its competing phases and elements may have used one too. Put on one zero, their energies agreed within 0.13 meV per atom in nine of ten, but about one magnetic run in fifty ended in another state."}, "notes": ["A learned potential took the relaxation's first steps, and DFT finished it. No distortion of lower symmetry was looked for, except any that an order of spins or orbitals brings, so the crystal may be unstable against one.", "The values with spin–orbit coupling rest on a further run, with no atom moved. All the others leave it out.", "The hull is built from a list of measured and predicted phases of these elements, in the same method. Most of those were relaxed by a learned potential and then loosely by DFT, which in a few left the potential's cell as it was.", "In our tests the cohesive energies of 22 transition metals missed by 0.4 eV per atom on average, and a compound carries its elements' errors in proportion.", "The states at the Fermi level are averaged over about 0.1 eV.", "A label such as Se1 counts that element's sites, in the structure's order.", "The formation energy is relative to fcc Pd (ferromagnetic in r²SCAN, unlike the real metal; the moments lower that metal by about 10 meV per Pd atom), fcc Au and trigonal Se.", "Our list of phases has no other structure of this formula, so none was compared."], "structure": {"cell": {"a": 4.983, "b": 3.775, "c": 7.233, "beta": 90.93}, "sites": [["Pd", "1a", 0, 0, 0], ["Au", "1f", 0, 0.5, 0.5], ["Se", "2m", 0.21, 0, 0.3225], ["Se", "2n", 0.316, 0.5, 0.8959]], "relaxed_in": "r²SCAN", "before_relaxation": {"source": "a guess, made by putting other elements into another crystal's structure, and relaxing or resizing it with learned potentials", "space_group": "P2/m", "cell": {"a": 4.942, "b": 3.782, "c": 7.347, "beta": 91.97}, "sites": [["Pd", "1a", 0, 0, 0], ["Au", "1f", 0, 0.5, 0.5], ["Se", "2m", 0.2074, 0, 0.3256], ["Se", "2n", 0.3104, 0.5, 0.8992]]}}, "values": {"formation_energy_eV_per_atom": -0.204, "energy_above_hull_meV_per_atom": 3, "cohesive_energy_eV_per_atom": 3.14, "band_gap_eV": 0.0, "states_at_fermi_level_per_eV_per_atom": 0.43, "unenhanced_sommerfeld_coefficient_mJ_per_K2_per_mol_of_atoms": 1.02, "density_g_per_cm3": 7.56, "volume_Å3_per_atom": 22.67, "magnetic_order": "none", "formation_energy_with_spin_orbit_eV_per_atom": -0.206, "band_gap_with_spin_orbit_eV": 0.0, "states_at_fermi_level_with_spin_orbit_per_eV_per_atom": 0.44, "dimensions_of_bonding": 3, "is_polar": false, "nearest_neighbours_Å": {"Se–Se": 2.35, "Au–Se": 2.52, "Pd–Se": 2.54}, "neighbours": {"Pd": "6 Se (2 at 2.54 and 4 at 2.58 Å) [PdSe₆ octahedron, angles 86 to 94°]", "Au": "6 Se (4 at 2.52 and 2 at 3.25 Å) [AuSe₄ square, angles 83 to 97°]", "Se1": "2 Au at 2.52 Å and 1 Pd at 2.54 Å", "Se2": "1 Se at 2.35 Å, 2 Pd at 2.58 Å and 1 Au at 3.25 Å"}, "shortest_distances_of_other_pairs_Å": {"Pd–Pd": 3.77, "Au–Au": 3.77}, "lowest_mixture_of_other_formulas": [{"formula": "PdSe2", "space_group": "Pbca", "share_of_atoms": 0.5, "formation_energy_eV_per_atom": -0.325, "structure_is_from": "the Materials Project"}, {"formula": "AuSe", "space_group": "C2/m", "share_of_atoms": 0.333, "formation_energy_eV_per_atom": -0.132, "structure_is_from": "the Materials Project"}, {"formula": "Se", "share_of_atoms": 0.167}], "energy_above_that_mixture_meV_per_atom": 3}, "notes_on_the_results": {"notes": ["Through its 6 Se, Pd shares edges with 2 Pd and 4 Au. Through its 6 Se, Au shares edges with 4 Pd and 2 Au.", "The relaxed crystal is itself among the listed phases, one built by analogy with a form of PdAuTe₄.", "No lower state came from starting with parallel or opposed spins."]}, "run_times": {"relaxation_and_ground_state": ["The learned potential PET-MAD, first guess at the structure, which DFT may not use (6 atoms): 13 s on 4 vCPUs (AMD EPYC).", "r²SCAN single point, 9 runs (6 atoms): from 11 s (252 k-points, light settings) to 28 s (630 k-points) on 4 vCPUs (AMD EPYC), summing to 2.6 min.", "r²SCAN single point, 4 runs (12 atoms, spin-polarised, light settings): from 10 s (126 k-points) to 15 s (128 k-points) on 16 vCPUs (AMD EPYC), summing to 52 s.", "r²SCAN relaxation, 2 runs (6 atoms): 14 s (280 k-points, 7 steps) and 18 s (630 k-points, 5 steps) on 16 vCPUs (AMD EPYC).", "r²SCAN single point with band energies (6 atoms, 336 k-points, bands at 456 k-points): 11 s on 16 vCPUs (AMD EPYC).", "r²SCAN single point with density of states (6 atoms, 128 k-points, 1,024-point k-mesh for the density of states): 11 s on 16 vCPUs (AMD EPYC).", "r²SCAN+SOC single point with density of states (6 atoms, 128 k-points, 1,024-point k-mesh for the density of states): 25 s on 16 vCPUs (AMD EPYC).", "Together these used 46 vCPU-minutes."]}}